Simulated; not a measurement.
{"formula": "Bi2Sn3Te2S4", "space_group": "R-3m", "property": "Mössbauer parameters", "of": {"nucleus": "119Sn"}, "method": {"name": "r²SCAN+rVV10", "program": "dft", "known_error": "In our tests its isomer shifts missed 27 measured ones by 0.12 mm/s on average, and its splittings were typically a quarter off, and too large for tin(II)."}, "notes": ["The parameters are for atoms at rest. Velocities are for the γ ray of 23.87 keV. The splitting has the sign of eQVzz, for the excited level's tabulated quadrupole moment Q of −132 mb (Stone, IAEA, INDC(NDS)-0833, 2021). A site's number counts its element's sites in the structure's order.", "The isomer shift is against CaSnO₃ or SnO₂, from the density at the nucleus by a straight line that is fitted to the measured shifts of 27 sites. How well it ranks similar crystals hasn't been tested.", "Spin–orbit coupling is left out, which can move the gradients at and beside Bi, Sn and Te. In our tests it moved some heavy elements' by next to nothing, and Bi's in Bi₂Se₃ by over half.", "The remaining notes are on the crystal's structure and ground state.", "Without spin–orbit coupling, the gap in r²SCAN+rVV10 of a compound of Pb, Bi or Po can be far wider than the real one, as it is in PbTe and Bi₂Te₃."], "structure": {"cell": {"a": 4.175, "c": 60.435}, "sites": [["Bi", "6c", 0, 0, 0.4437], ["Sn", "3a", 0, 0, 0], ["Sn", "6c", 0, 0, 0.2792], ["Te", "6c", 0, 0, 0.193], ["S", "6c", 0, 0, 0.0806], ["S", "6c", 0, 0, 0.3603]], "relaxed_in": "r²SCAN+rVV10", "starting_structure": "a calculated one, made by putting other elements into a structure from the Materials Project or the Crystallography Open Database and relaxing it with the learned potential PET-OMat"}, "values": {"sites": {"Sn1": {"isomer_shift_mm_per_s": 3.83, "quadrupole_splitting_mm_per_s": -0.02, "Vzz_1e21_V_per_m2": 0.187, "asymmetry": 0, "Vzz_axis": "along c"}, "Sn2": {"isomer_shift_mm_per_s": 3.83, "quadrupole_splitting_mm_per_s": -0.03, "Vzz_1e21_V_per_m2": 0.4, "asymmetry": 0, "Vzz_axis": "along c"}}, "mean_isomer_shift_mm_per_s": 3.83}, "ground_state": {"method": "r²SCAN+rVV10", "program": "dft", "energy_above_hull_meV_per_atom": 55, "magnetic_order": "none"}, "notes_on_the_results": {"notes": ["By Löwdin's projections, Sn1's valence shell holds 1.89 s and 1.64 p electrons, of which the p orbital along the axis of Vzz holds 0.54 electrons, and the two across it 0.55 each on average; Sn2's valence shell holds 1.89 s and 1.64 p electrons, of which the p orbital along the axis of Vzz holds 0.55 electrons, and the two across it 0.55 each on average. These counts move charge from anions to cations, so they compare only between sites with like neighbours, and to about 0.03 electron. In our tests an imbalance of under 0.2 electron followed the gradient poorly. In a few test crystals an s electron was worth about +3.6 mm/s of shift, and a p electron −0.4."]}, "run_times": {"this_property": ["r²SCAN+rVV10 single point with electric field gradients (11 atoms, 169 k-points): 19 s on 4 vCPUs (AMD EPYC).", "r²SCAN+rVV10 single point (11 atoms, 169 k-points): 28 s on 4 vCPUs (AMD EPYC).", "Together these used 3.1 vCPU-minutes."]}}